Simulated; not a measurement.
{"formula": "Si2(CN2)N2", "space_group": "Aea2", "property": "thermal expansion", "method": {"name": "harmonic phonons by finite displacements in r²SCAN", "program": "Our DFT code for the forces and phonopy 4.13 for the interpolation, with our own scripts for the force constants and sums", "known_error": "In our tests of r²SCAN, 11 of 136 crystals with a measured structure had an imaginary mode, and in 7 crystals whose lowest mode was at 20i to 73i cm⁻¹, VASP's lay within 9 cm⁻¹ of it."}, "notes": ["Wavevectors q are in the reciprocal axes of the conventional cell. After ≡ comes the shortest equivalent one.", "The remaining notes are on the crystal's structure and ground state.", "The gap in r²SCAN is typically 20 to 30% too narrow, by our tests."], "caution": "Some of these results are doubtful; see the notes after them.", "values": {"mean_linear_expansion_at_300_K_1e-6_per_K": null}, "structure": {"cell": {"a": 5.469, "b": 13.925, "c": 4.85}, "sites": [["Si", "8b", 0.0971, 0.2023, 0], ["C", "4a", 0, 0, 0.0489], ["N", "8b", 0.0286, 0.0856, 0.0551], ["N", "8b", 0.1257, 0.2281, 0.6543]], "relaxed_in": "r²SCAN", "starting_structure": "a calculated one from the Materials Project"}, "ground_state": {"method": "r²SCAN", "program": "our DFT code", "energy_above_hull_meV_per_atom": 85, "magnetic_order": "none"}, "notes_on_the_results": {"notes": ["No expansion was calculated, since the quasi-harmonic approximation needs every phonon to be real.", "There are imaginary modes at 1 of the 12 wavevectors that were calculated. The lowest calculated mode is 43i cm⁻¹ at the zone-boundary point q = (0, 0, 1) ≡ (0, 1, 0). It has 64% of its kinetic energy on N and 36% on Si, and moves the atoms mostly along a. N moves furthest. So the crystal would distort at 0 K, unless zero-point motion prevents it. Heat can make such a structure stable, which harmonic phonons can't show."]}, "run_times": {"this_property": ["Our DFT code, r²SCAN single point, 25 runs (14 atoms, 96 k-points): 8 to 19 s each on 4 vCPUs (AMD EPYC), summing to 6.2 min.", "Our DFT code, r²SCAN single point, 172 runs: from 6 s (28 atoms, 48 k-points) to 40 s (84 atoms, 16 k-points) on 16 vCPUs, summing to 56 min.", "Our DFT code, r²SCAN DFPT permittivity and Born charges with their ground state (14 atoms, 75 k-points, further k-points of its own for the field's response): 8 s on 16 vCPUs (AMD EPYC).", "phonopy, phonon spectrum and thermal properties from given force constants (14 atoms): 5 s on 4 vCPUs (AMD EPYC).", "phonopy, phonon density of states from given force constants (14 atoms): 3 s on 4 vCPUs (AMD EPYC).", "Together these used 15 vCPU-hours."]}}